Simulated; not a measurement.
{"formula": "VFe6Rh", "space_group": "P4/mmm", "property": "plasma frequency and Fermi velocity", "method": {"name": "r²SCAN", "program": "The DFT code and BoltzTraP2 26.3.1", "known_error": "In our tests on 28 metals, its plasma frequencies missed the measured ones by 13% in the median and were mostly too high, most of all in the magnets Fe and FeSn, at 1.7 and 2.6 times the measured."}, "notes": ["BoltzTraP2 interpolated the bands from 468 irreducible k-points. The sums over the Fermi surface are at 300 K, without spin–orbit coupling. The plasma frequency is Drude's, unscreened. All electrons are taken to have one mean free path λ, which isn't calculated. Correlations that make electrons heavier are left out.", "These are the figures of the magnetic order that is given, and can change much with that order.", "The remaining notes are on the crystal's structure and ground state.", "r²SCAN puts the magnetic metals Cr, Fe and Co too low in energy beside many of their compounds, so one that has been made can seem unstable, most of all where that element is among its competing phases.", "r²SCAN can give a metal moments that are too large, or that the real one lacks, and can choose the wrong order."], "caution": "The crystal's structure or ground state is in some doubt; see the notes after the results.", "values": {"plasma_frequency_eV": 4.68, "rms_fermi_velocity_1e5_m_per_s": 5.17, "resistivity_times_mean_free_path_1e-16_ohm_m2": 12.4, "lowest_plasma_frequency_eV": 4.44, "highest_plasma_frequency_eV": 4.79, "resistivity_times_mean_free_path_along_best_axis_1e-16_ohm_m2": 11.9, "resistivity_times_mean_free_path_along_worst_axis_1e-16_ohm_m2": 13.6, "spin_polarisation_of_current_percent": 24}, "structure": {"cell": {"a": 4.102, "c": 5.877}, "sites": [["V", "1a", 0, 0, 0], ["Fe", "1b", 0, 0, 0.5], ["Fe", "1c", 0.5, 0.5, 0], ["Fe", "4i", 0, 0.5, 0.2473], ["Rh", "1d", 0.5, 0.5, 0.5]], "relaxed_in": "r²SCAN", "starting_structure": "a calculated one from the Open Quantum Materials Database"}, "ground_state": {"method": "r²SCAN", "program": "dft", "energy_above_hull_meV_per_atom": 23, "magnetic_order": "ferrimagnetic"}, "notes_on_the_results": {"notes": ["The plasma frequency is 4.79 eV in the ab plane and 4.44 along c, with a root mean square of 4.68.", "The resistivity times λ is 11.9 × 10⁻¹⁶ Ω m² in the ab plane and 13.6 along c, with a harmonic mean of 12.4.", "The mean plasma frequency is 3.68 eV for the majority spin and 2.88 eV for the minority spin, which add in squares. In these sums the two spins have 0.20 and 0.19 states per eV and atom, with root-mean-square velocities of 5.71 and 4.56 × 10⁵ m/s. With one relaxation time, the current's spin polarisation is 24%, in favour of the majority spin.", "The remaining notes are on the crystal's structure and ground state.", "The ground state leaves out spin–orbit coupling, which is strong on Rh, and can change or remove the moments, and with them the order and any gap."]}, "run_times": {"this_property": ["r²SCAN single point with band energies, 5 runs (8 atoms, 864 k-points, spin-polarised): from 14 s (bands at 84 k-points) to 22 s (bands at 320 k-points) on 16 vCPUs (AMD EPYC), summing to 93 s.", "BoltzTraP2, band interpolation and Boltzmann transport, 3 runs (8 atoms, 20 bands): from 14 s (84 irreducible k-points) to 15 s (196 irreducible k-points) on 4 vCPUs (AMD EPYC), summing to 43 s.", "Together these used 28 vCPU-minutes."]}}